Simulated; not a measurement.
{"property": "binding of a point defect to a dislocation", "host": "SiC", "host_structure": "4H", "dislocation": "threading edge (a-type) dislocation", "burgers_vector": "1/3⟨11-20⟩, 3.08 Å long", "line": "[0001]", "glide_plane": "{1-100}", "form": "a bonding from a further search", "defect": "Cr in place of Si", "series": ["Substitutes for Si, and its vacancy, at the threading edge (a-type) dislocation in 4H-SiC, by defect", "Cr in place of Si at the dislocations of 4H-SiC, by dislocation"], "definition": "The defect's energy in the perfect crystal less that at its best place found at the core, each over the same cell without it, so that a positive value means attraction. The defect is defined by the atoms added and removed, and may take any shape. The main value has the Fermi level at the middle of each method's own gap, and on each side the charge that HSE06 makes stable there, among those found. The cores' own bands keep their filling.", "cell": "A periodic cell of 480 atoms, 10.1 Å long along the line, has two straight dislocations of opposite sign. Each lies 14 Å from the nearest other, and the cell was strained to cancel its mean stress, except along the line. One dislocation takes the defect.", "method": "Plane-wave PAW DFT in our DFT code, at 0 K, with no vibrations or spin–orbit coupling. Every run has a cutoff of 330 eV (the middle of its fade, and below the program's default for many elements) and Gaussian smearing of 0.01 eV. r²SCAN relaxed the structures, at its own lattice. The values in HSE06 and a dielectric-dependent r²SCAN hybrid (15.1% exact exchange, which is 1/ε∞ in r²SCAN) are single points on those. Each supercell's energy follows our DFT code's search for lower electronic states, magnetic ones included. The reference is a perfect supercell of 480 atoms with the same length along the line. Forces are under 0.02 eV/Å, at the k-point (¼, ¼, ¼). Charged cells have Kumagai and Oba's correction, with r²SCAN's static permittivity (a mean of 10.0), and the two cells are aligned by the potential at the atoms farthest from the cores. A charge counts only where our own test finds its carriers bound to the defect, and not spread through the cell or along a core. A carrier that only a hybrid's own relaxation would trap is missed.", "search": "At the core the learned potential PET-OMat made 74 relaxations, from unlike sites and from random leaps. At each charge of the main search another learned potential relaxed 54 starts. DFT relaxed 26 structures: the lowest of those and some sites picked for their strain or bonding, and at other charges its own lowest and some with a bond opened. The perfect crystal was searched likewise, with 10 in DFT.", "known_errors": "This kind of calculation missed its small check against measurements. In Si, r²SCAN binds neutral O 44% and neutral B 90% more strongly than measured, and neutral Au 53% more weakly, though measurements average over sites. A weaker check of sites, mostly against images of nitride alloys, passed with 9 of 10: in eight cases in GaN, AlN and diamond (four from one experiment) r²SCAN puts the solute on the observed side of the core, as its size alone would, and in GaN it picks the dislocation that gathers more Al, but not the one that gathers more Mg. Binding energies in other hosts, and the charge levels, are unchecked. In 15 repeats, a cell with 1.8 times the atoms changed r²SCAN's binding by 0.025 eV (3%) on average, and by up to 0.08 eV (20%) for a charged dopant in GaAs. In 5, a longer line changed it by 0.016 eV (1%) on average. In 29 random cases, two searches from different seeds, one twice as wide and neither with exchanges of atoms, gave main values within 0.05 eV in 25. For a vacancy and an interstitial in SiC they differed by 0.6 and 0.7 eV (19 and 66%). In 6 cases the energy at some charge differed by over 0.1 eV, so the other charges and the levels are less sure. On 67 bindings in 14 semiconductors, r²SCAN in VASP differed by 0.024 eV (2%) on average, and at most by 0.18 eV (43%), for Cu in InP. That leaves out five in which VASP ended in another spin state, and those in which it gave no value. In 58 tests of r²SCAN, PBEsol and RPBE on small cells, these settings gave forces within 0.5% of those at 600 eV with the default cores.", "doubts": ["Some of these results are doubtful; see the notes after them."], "charge": {"at_the_core": -1, "in_the_perfect_crystal": 0}, "binding_energy_eV": {"r²SCAN": 2.27, "HSE06": 2.52, "dielectric-dependent r²SCAN hybrid": 2.55}, "agreement": "All find attraction. They span 0.28 eV, or 11% of their mean size.", "by_charge": {"+2": {"r²SCAN at the core": "3 C + 1 Si at 1.86–2.21 Å, 2.0 μB, but not stable while the clean core is neutral, so the core itself may hold these carriers", "r²SCAN in the perfect crystal": "4 C at 1.85–1.86 Å, 0.0 μB, and metastable, as freeing carriers to a band gains 0.38 eV"}, "+1": {"r²SCAN at the core": "3 C at 1.77–2.03 Å, 1.0 μB, but not stable while the clean core is neutral, so the core itself may hold these carriers", "r²SCAN in the perfect crystal": "4 C at 1.90 Å, 1.0 μB"}, "0": {"r²SCAN at the core": "3 C at 1.82–2.23 Å, 2.0 μB", "r²SCAN in the perfect crystal": "4 C at 1.95–1.96 Å, 2.0 μB", "binding_eV": {"r²SCAN": 2.1, "HSE06": 2.21}}, "−1": {"r²SCAN at the core": "4 C at 2.08–2.45 Å, 3.0 μB", "r²SCAN in the perfect crystal": "4 C at 2.00–2.02 Å, 3.0 μB", "binding_eV": {"r²SCAN": 3.15, "HSE06": 3.29}}, "−2": {"r²SCAN at the core": "5 C at 2.10–2.62 Å, 4.0 μB, but not stable while the clean core is neutral, so the core itself may hold these carriers", "r²SCAN in the perfect crystal": "4 C at 2.03–2.06 Å, 4.0 μB, and metastable, as freeing carriers to a band gains 0.09 eV"}, "−3": {"r²SCAN at the core": "5 C at 2.10–2.61 Å, 3.0 μB, but not stable while the clean core is neutral, so the core itself may hold these carriers", "r²SCAN in the perfect crystal": "not calculated"}}, "charge_levels": {"about": "Transitions between the charges that count, in eV above the perfect crystal's valence edge, so with no shallow, hydrogen-like ones. HSE06 has only the charges that r²SCAN makes stable, or nearly so, in or near its gap, at the core or in the crystal. The core's are given only within the window in which the clean core stays neutral, as judged by the clean array's bands and by opening or forming a bond to trap two carriers, with like trials of one. Here it's narrowed by a deeper trap, which separate runs found by relaxing a guest's charged form without the guest.", "r²SCAN": {"crystal's_gap": 2.61, "in_the_perfect_crystal": {"0/−1": 2.19}, "window": [0.69, 1.22], "at_the_core": {"0/−1": 1.14}, "binding_eV_with_the_Fermi_level_at_the_window's_ends": [2.1, 2.19]}, "HSE06": {"crystal's_gap": 3.14, "in_the_perfect_crystal": {"+1/0": 0.03, "0/−1": 2.35, "−1/−2": 3.0}, "window": [0.97, 1.71], "at_the_core": {"0/−1": 1.27}, "binding_eV_with_the_Fermi_level_at_the_window's_ends": [2.21, 2.66]}}, "by_place": {"about": "r²SCAN's binding at each unlike place that it relaxed, with the charge 0 there and in the perfect crystal. The crystal has hexagonal and cubic sites, and the reference is the lower, so a place of the other sort includes their difference.", "columns": ["x from the core's middle (Å)", "y", "the clean site's volume (% over the crystal's)", "nearest atoms", "binding (eV)"], "rows": [[0.6, -0.6, 36.3, "3 C at 1.82–2.23 Å", 2.1], [0.2, 1.5, 14.7, "3 C at 1.84–2.04 Å", 1.89], [-1.5, 0.1, 27.3, "4 C at 2.05–2.55 Å", 1.79], [-1.1, 2.8, -9.8, "4 C at 1.74–1.92 Å", 0.46], [1.6, 1.1, 13.6, "3 C + 1 Si at 1.88–2.25 Å", 0.07], [-5.7, 8.9, 0.4, "4 C at 1.93–1.95 Å", -0.05, "between the dislocations"]]}, "structures_in_r²SCAN": {"about": "Of the main states. Atoms are given in Å from the guest, with z along the line, and at the core y normal to {1-100}. The crystal's nearest neighbours are 1.89 Å apart. A Löwdin charge depends on its basis, and suits only a comparison of the two places.", "clean_core": {"period_ang": 10.08, "in_10.08_ang_of_line": {"rings_of_3_4_5_or_7_atoms": {"4": 1, "5": 2, "7": 2}, "atoms_without_their_four_usual_neighbours": {"C bonded to 1 C and 3 Si": 2, "C bonded to 3 Si": 3, "Si bonded to 3 C": 3, "Si bonded to 3 C and 1 Si": 2}}, "shortest_and_longest_bonds_ang": {"Si–C": [1.74, 2.07], "Si–Si": [2.21, 2.21], "C–C": [1.63, 1.63]}, "least_and_greatest_bond_angle_deg": [81, 135]}, "at_the_core": {"ang_from_the_core's_middle": 1.4, "side": "level with its middle", "clean_site's_Voronoi_volume_percent_over_the_crystal's": 27.3, "clean_site's_neighbours": {"C": 3}, "electron's_potential_energy_at_the_clean_site_over_the_far_atoms'_eV": -0.85, "nearest_atoms": "4 C at 2.08–2.45 Å", "ang_off_its_site": 0.81, "host_atoms_that_moved_over_0.3_bonds": 0, "Lowdin_charge_e": 1.14, "moment_added_to_the_cell_muB": 3.0, "guest's_Hirshfeld_moment_muB": 2.93, "charge_correction_eV": 0.07, "atoms": ["Cr 0.00 0.00 0.00", "C -1.10 1.72 -0.38", "C -1.77 -1.15 -0.32", "C -0.42 -0.21 2.13", "C 1.68 1.75 -0.34", "C 2.44 -1.12 -0.29", "Si 0.28 2.67 0.30", "C -0.41 0.01 -2.79", "Si -1.02 1.69 -2.23", "Si -1.71 -1.13 -2.17", "Si 0.71 1.00 2.80", "Si -1.39 -2.88 0.32", "Si 1.68 1.95 -2.09", "Si 2.44 -1.13 -2.07"]}, "in_the_perfect_crystal": {"nearest_atoms": "4 C at 1.95–1.96 Å", "ang_off_its_site": 0.03, "host_atoms_that_moved_over_0.3_bonds": 0, "Lowdin_charge_e": 1.12, "moment_added_to_the_cell_muB": 2.0, "guest's_Hirshfeld_moment_muB": 1.94, "relaxation_volume_from_the_cell's_pressure_ang3": 3.0, "atoms": ["Cr 0.00 0.00 0.00", "C 1.60 0.92 -0.61", "C 0.00 -1.85 -0.61", "C -1.60 0.92 -0.61", "C 0.00 0.00 1.96", "Si 1.55 0.89 -2.49", "Si -1.55 0.89 -2.49", "Si 0.00 -1.79 -2.49", "Si -3.09 0.00 0.04", "Si 3.09 0.00 0.04", "Si -1.55 -2.68 0.04", "Si 1.55 -2.68 0.04", "Si 1.54 2.68 0.04", "Si -1.54 2.68 0.04", "C 0.00 0.00 -3.11", "Si -1.54 -0.89 2.55", "Si 0.00 1.78 2.55", "Si 1.54 -0.89 2.55"]}}, "notes_on_the_results": {"doubts": ["In r²SCAN the clean cell would itself take up charge at that Fermi level, so the neutral line isn't the true reference there.", "The cell's two cores are bonded differently, and the defect's has more dangling bonds than the other, so a better rebuilt core would probably bind less."]}, "run_times": ["r²SCAN relaxation of the host alone in the dipole's cell, with a search for lower electronic states, in our DFT code (480 atoms): 604 s on 16 vCPUs (AMD EPYC).", "a search of a defect's sites and shapes, with the learned potential PET-OMat, 2 runs (480 atoms): 144 to 324 s each on 16 vCPUs (AMD EPYC).", "r²SCAN relaxation of the defect in the dipole's cell, with a search for lower electronic states, in our DFT code, 26 runs (480 atoms): 25 to 106 s each on one H100.", "relaxations with a learned potential, and not DFT, 11 runs (480 atoms): 3 to 17 s each on one shared H100.", "r²SCAN relaxation of the host after the guest has left, in the dipole's cell, with a search for lower electronic states, in our DFT code, 5 runs (480 atoms): 21 to 23 s each on one H100.", "HSE06 single point of the defect in the dipole's cell, with a search for lower electronic states, in our DFT code, 5 runs (480 atoms): 31 to 68 s each on one H100.", "HSE06 single point of the host alone in the dipole's cell, with a search for lower electronic states, in our DFT code (480 atoms): 24 s on one H200.", "r²SCAN relaxation of carriers that the clean core traps, in the dipole's cell, with a search for lower electronic states, in our DFT code, 13 runs (480 atoms): 650 to 3,974 s each on 16 vCPUs (AMD EPYC, Intel Xeon).", "HSE06 single point of carriers that the clean core traps, in the dipole's cell, with a search for lower electronic states, in our DFT code, 2 runs (480 atoms): 26 to 27 s each on one H200.", "HSE06 single point of carriers that the clean core traps, in the dipole's cell, with a search for lower electronic states, in our DFT code, 4 runs (480 atoms): 965 to 1,802 s each on 16 vCPUs (AMD EPYC, AMD EPYC 9755, Intel Xeon).", "r²SCAN relaxation of the host after the guest has left, in the dipole's cell, with a search for lower electronic states, in our DFT code (480 atoms): 831 s on 16 vCPUs (Intel Xeon).", "dielectric-dependent r²SCAN hybrid single point of the defect in the dipole's cell, with a search for lower electronic states, in our DFT code (480 atoms): 59 s on one H100.", "dielectric-dependent r²SCAN hybrid single point of the host alone in the dipole's cell, with a search for lower electronic states, in our DFT code (480 atoms): 31 s on one H200.", "r²SCAN relaxation of the host alone in the perfect supercell, with a search for lower electronic states, in our DFT code (480 atoms): 204 s on 16 vCPUs (AMD EPYC).", "r²SCAN relaxation of the defect in the perfect supercell, with a search for lower electronic states, in our DFT code, 10 runs (480 atoms): 23 to 40 s each on one H100.", "HSE06 single point of the defect in the perfect supercell, with a search for lower electronic states, in our DFT code, 5 runs (480 atoms): 30 to 99 s each on one H100.", "HSE06 single point of the host alone in the perfect supercell, with a search for lower electronic states, in our DFT code (480 atoms): 27 s on one H100.", "dielectric-dependent r²SCAN hybrid single point of the defect in the perfect supercell, with a search for lower electronic states, in our DFT code (480 atoms): 37 s on one H100.", "dielectric-dependent r²SCAN hybrid single point of the host alone in the perfect supercell, with a search for lower electronic states, in our DFT code (480 atoms): 33 s on one H100."]}